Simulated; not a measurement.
{"formula": "Cs2RbMoBr6", "space_group": "Fm-3m", "property": "relaxed structure and formation energy", "method": {"name": "r²SCAN+U+rVV10 (U = 2.7 eV on Mo)", "program": "dft", "known_error": "On oxides and halides with a U in our tests, it missed measured formation enthalpies by 0.03 eV per atom and volumes by 2% on average. Its competing phases and elements may have used any of our builds. Put on one zero, their energies agreed within 0.13 meV per atom in nine of ten, but about one magnetic run in fifty ended in another state."}, "notes": ["A learned potential took the relaxation's first steps, and DFT finished it. No distortion of lower symmetry was looked for, except any that an order of spins or orbitals brings, so the crystal may be unstable against one.", "The hull is built from a list of measured and predicted phases of these elements, in the same method. Most of those were relaxed by a learned potential and then loosely by DFT, which in a few left the potential's cell as it was.", "The energies of the metals with a U, and of O₂, F₂ and Cl₂, each have a shift that is fitted to measured formation enthalpies.", "The formation energy is relative to bcc Cs, bcc Rb, Mo's fitted energy and solid Br₂.", "Our list of phases has no other structure of this formula, so none was compared.", "Its gap is called direct or indirect in the zone of the magnetic cell, which is twice as large as the crystal's primitive cell and folds its bands.", "r²SCAN+U+rVV10 can choose the wrong magnetic order, or give one to a crystal that really has none."], "caution": "Some of these results are doubtful; see the notes after them.", "values": {"formation_energy_eV_per_atom": -1.594, "energy_above_hull_meV_per_atom": 35, "band_gap_eV": 3.38, "gap_is_direct": true, "least_direct_gap_eV": 3.38, "density_g_per_cm3": 4.03, "volume_Å3_per_atom": 38.2, "magnetic_order": "antiferromagnetic", "kind_of_order_is_decided_in_this_method": true, "net_moment_μB_per_formula_unit": 0.0, "dimensions_of_bonding": 3, "is_polar": false, "nearest_neighbours_Å": {"Mo–Br": 2.61, "Rb–Br": 3.15, "Cs–Br": 4.08}, "neighbours": {"Cs": "12 Br at 4.08 Å [CsBr₁₂ cuboctahedron]", "Rb": "6 Br at 3.15 Å [RbBr₆ octahedron]", "Mo": "6 Br at 2.61 Å [MoBr₆ octahedron]", "Br": "1 Mo at 2.61 Å, 1 Rb at 3.15 Å and 4 Cs at 4.08 Å"}, "lowest_mixture_of_other_formulas": [{"formula": "Cs3Mo2Br9", "space_group": "P6_3/mmc", "share_of_atoms": 0.7, "formation_energy_eV_per_atom": -1.465, "structure_is_from": "the Materials Project"}, {"formula": "RbBr", "space_group": "Pm-3m", "share_of_atoms": 0.2, "formation_energy_eV_per_atom": -1.985, "structure_is_from": "the Materials Project"}, {"formula": "CsBr", "space_group": "Pm-3m", "share_of_atoms": 0.1, "formation_energy_eV_per_atom": -2.06, "structure_is_from": "the Materials Project"}], "energy_above_that_mixture_meV_per_atom": 35}, "structure": {"cell": {"a": 11.518}, "sites": [["Cs", "8c", 0.25, 0.25, 0.25], ["Rb", "4a", 0, 0, 0], ["Mo", "4b", 0.5, 0.5, 0.5], ["Br", "24e", 0.2736, 0, 0]], "relaxed_in": "r²SCAN+U+rVV10 (U = 2.7 eV on Mo)", "before_relaxation": {"source": "a calculated one from the Alexandria database", "space_group": "Fm-3m", "cell": {"a": 11.748}, "sites": [["Cs", "8c", 0.25, 0.25, 0.25], ["Rb", "4a", 0, 0, 0], ["Mo", "4b", 0.5, 0.5, 0.5], ["Br", "24e", 0.2776, 0, 0]]}}, "notes_on_the_results": {"notes": ["The RbBr in the mixture lies 3 meV per atom below its usual form, which is in space group Fm-3m (COD 9009737).", "The spins lie 8.1 Å or more apart and hardly couple, so they would be paramagnetic at all but the lowest temperatures.", "Occupations of the d shells' natural orbitals, out of 1 for each spin, with U = 2.7 eV on Mo: Mo, majority 0.99 × 3, 0.38 × 2 and minority 0.30 × 2, 0.09 × 3.", "The gap in r²SCAN+U+rVV10 may be too narrow, but a U on Mo or W can also open a gap in a crystal that is really a metal."]}, "run_times": {"relaxation_and_ground_state": ["The learned potential PET-MAD, first guess at the structure, which DFT may not use (10 atoms): 12 s on 4 vCPUs (AMD EPYC).", "r²SCAN+U+rVV10 single point, 5 runs (spin-polarised): from 9 s (10 atoms, 16 k-points, light settings) to 20 s (20 atoms, 16 k-points, light settings) on 4 vCPUs (Intel Xeon), summing to 75 s.", "r²SCAN+U+rVV10 relaxation (10 atoms, 3×3×3 k-mesh, spin-polarised, 5 steps): 22 s on 4 vCPUs (Intel Xeon).", "r²SCAN+U+rVV10 relaxation, 3 runs (spin-polarised, 2 steps): from 7 s (10 atoms, 5×5×5 k-mesh) to 21 s (20 atoms, 64 k-points) on 16 vCPUs (Intel Xeon), summing to 41 s.", "r²SCAN+U+rVV10 single point (10 atoms, 16 k-points, light settings): 12 s on 4 vCPUs (Intel Xeon).", "r²SCAN+U+rVV10 single point with band energies, 2 runs (20 atoms, 64 k-points, spin-polarised): 11 s (bands at 6 k-points) and 50 s (bands at 26 k-points) on 16 vCPUs.", "Together these used 35 vCPU-minutes."]}}